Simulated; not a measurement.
{"formula": "K4Mg3Cl10", "space_group": "I4/mmm", "property": "electric field gradients and quadrupole couplings", "method": {"name": "r²SCAN+rVV10", "program": "dft", "known_error": "In our tests on 74 crystals, 83 quadrupole couplings of various elements lay typically 10% from the measured ones, and within 25% four times in five, though small ones can be far off."}, "notes": ["The gradients are for atoms at rest. Vzz is the tensor's principal value of largest size. A coupling is the size of eQVzz/h, for the isotope's tabulated quadrupole moment Q (Stone, IAEA, INDC(NDS)-0833, 2021). A site's number counts its element's sites in the structure's order.", "The remaining notes are on the crystal's structure and ground state.", "The gap of a halide in r²SCAN+rVV10 is typically 25 to 35% too narrow, by our tests."], "values": {"sites": {"K1": {"Vzz_1e21_V_per_m2": -0.88, "asymmetry": 0.0, "isotope": "39K", "quadrupole_coupling_size_MHz": 1.29, "highest_NQR_line_MHz": 0.645}, "K2": {"Vzz_1e21_V_per_m2": 0.132, "asymmetry": 0.0, "isotope": "39K", "quadrupole_coupling_size_MHz": 0.192, "highest_NQR_line_MHz": 0.096}, "Mg1": {"Vzz_1e21_V_per_m2": -0.036, "asymmetry": 0.0, "isotope": "25Mg", "quadrupole_coupling_size_MHz": 0.174, "highest_NQR_line_MHz": 0.052}, "Mg2": {"Vzz_1e21_V_per_m2": -0.27, "asymmetry": 0.0, "isotope": "25Mg", "quadrupole_coupling_size_MHz": 1.31, "highest_NQR_line_MHz": 0.394}, "Cl1": {"Vzz_1e21_V_per_m2": 7.45, "asymmetry": 0.04, "Vzz_axis": "at right angles to c (towards a neighbouring Mg)", "isotope": "35Cl", "quadrupole_coupling_size_MHz": 14.7, "highest_NQR_line_MHz": 7.36}, "Cl2": {"Vzz_1e21_V_per_m2": 7.59, "asymmetry": 0.0, "Vzz_axis": "along c (towards a neighbouring Mg)", "isotope": "35Cl", "quadrupole_coupling_size_MHz": 15.0, "highest_NQR_line_MHz": 7.49}, "Cl3": {"Vzz_1e21_V_per_m2": 4.11, "asymmetry": 0.0, "Vzz_axis": "along c (towards a neighbouring Mg)", "isotope": "35Cl", "quadrupole_coupling_size_MHz": 8.11, "highest_NQR_line_MHz": 4.05}, "Cl4": {"Vzz_1e21_V_per_m2": 7.28, "asymmetry": 0.11, "Vzz_axis": "at right angles to c (towards a neighbouring Mg)", "isotope": "35Cl", "quadrupole_coupling_size_MHz": 14.4, "highest_NQR_line_MHz": 7.21}}}, "structure": {"cell": {"a": 4.926, "c": 35.095}, "sites": [["K", "4e", 0, 0, 0.2992], ["K", "4e", 0, 0, 0.4312], ["Mg", "2a", 0, 0, 0], ["Mg", "4e", 0, 0, 0.1423], ["Cl", "4c", 0, 0.5, 0], ["Cl", "4e", 0, 0, 0.0704], ["Cl", "4e", 0, 0, 0.212], ["Cl", "8g", 0, 0.5, 0.1392]], "relaxed_in": "r²SCAN+rVV10", "starting_structure": "a calculated one from the Alexandria database"}, "ground_state": {"method": "r²SCAN+rVV10", "program": "dft", "energy_above_hull_meV_per_atom": 18, "magnetic_order": "none"}, "notes_on_the_results": {"notes": ["By Löwdin's projections, Cl1's p orbital along the axis of Vzz holds 1.87 electrons, and the two across it 1.96 each on average; Cl2's p orbital along the axis of Vzz holds 1.87 electrons, and the two across it 1.96 each on average; Cl4's p orbital along the axis of Vzz holds 1.88 electrons, and the two across it 1.96 each on average. These counts move charge from anions to cations, so they compare only between sites with like neighbours, and to about 0.03 electron. In our tests an imbalance of under 0.2 electron followed the gradient poorly."]}, "run_times": {"this_property": ["r²SCAN+rVV10 single point with electric field gradients (17 atoms, 128 k-points): 42 s on 4 vCPUs (Intel Xeon).", "r²SCAN+rVV10 single point (17 atoms, 128 k-points): 52 s on 4 vCPUs (Intel Xeon).", "Together these used 6.3 vCPU-minutes."]}}